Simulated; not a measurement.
{"material": "amorphous SiO₂/largely crystalline HfO₂ with an oxide layer of 75% Gd and 25% Ge", "family": "dipole layers between amorphous silica and largely crystalline hafnia", "design": {"dopant": "Ge", "codopant": "Gd", "share": 75}, "added_cations_1e14_per_cm2": {"Gd": 5.44, "Ge": 1.81}, "method": "Learned potentials made this structure. NEP89 quenched the two films, and PET-MAD relaxed them, and then, with every mass set to 25 u, melted the middle of the stack at 5000 K, held it at 3200 K for 4.5 ps, cooled it to 1400 K in 9 ps and then to 100 K, and relaxed it. r²SCAN in VASP at 420 eV (PAW, Γ point, dipole correction) then relaxed it for up to 12 steps, towards 0.12 eV/Å. Atoms tagged 0 stayed where the potentials put them, and those tagged 2 moved as one body. A threshold shift is the vacuum step of a blank, which is the same stack with a layer of HfO₂, less this stack's. The learned potential is poor for open 4f shells, so it melted Y in place of Gd, and only the DFT relaxation tells the two apart. There Gd is trivalent, with its 4f electrons held in the core, so their levels are left out of the gap. Our DFT code has no PAW file of Eu, Gd or Yb with 4f in the core, so VASP calculated these cells. The undoped ones are our DFT code's.", "check_against_measurements": "This method missed its check: for six elements, differences between mean shifts were 0.32 V off, where 0.25 was allowed and predicting no change gives 0.44. That supports a large change's direction, and not its size. The other quantities are unchecked. Measured with Gd alone, in other stacks: about −0.35 V from a cap of unknown dose, though +0.11 V without the gate's silicon overlayer (Caraveo-Frescas et al., Applied Physics Letters, 2012). No measured shift was compared for Ge.", "limits": "There is no silicon channel, gate metal or fixed charge, and the layer was put at the interface by hand. The potentials have no explicit long-range electrostatics. PET-MAD's energies favour large dipoles more than r²SCAN's do, so it probably exaggerates differences between layers. The slab's free faces can set its gap. The melt's height is fixed by an assumed volume for each oxide, which the added thickness mostly repeats.", "note": "This is one small glass. Its step scatters from glass to glass by 0.6 to 1.2 V, depending on the layer, so only the mean of many is a prediction. A state's shares are of its weight inside VASP's PAW spheres, and another division would give other shares.", "zero_of_the_shifts": "The blank only adds HfO₂ to HfO₂, which should shift nothing, yet its vacuum step lies 0.26 ± 0.05 V from that of the stack with no layer, for an unknown cause. So the zero of these shifts is unsure by about that much, and those from the blank were mostly more negative than the measured ones.", "threshold_shift_of_all_cells_V": {"mean": -0.382, "standard_error": 0.074, "cells": 127, "mean_from_the_stack_with_no_layer": -0.122}, "r2SCAN": {"vacuum_step_hafnia_less_silica_eV": -0.688, "slab_gap_eV": 4.284, "highest_filled_state_shares": {"O": 0.94, "Si": 0.0, "Hf": 0.01, "Gd": 0.04, "Ge": 0.0}, "lowest_empty_state_shares": {"O": 0.33, "Si": 0.04, "Hf": 0.33, "Gd": 0.13, "Ge": 0.16}, "threshold_shift_V": -0.972, "largest_force_left_eV_per_angstrom": 0.234, "dopants": {"Gd": {"effective_coordination_number": 5.18, "oxygen_bond_angstrom": 2.301, "share_of_its_oxygens_on_Si": 0.56, "share_of_its_oxygens_on_Hf": 0.44}, "Ge": {"effective_coordination_number": 3.93, "oxygen_bond_angstrom": 1.772, "share_of_its_oxygens_on_Si": 0.38, "share_of_its_oxygens_on_Hf": 0.5}}, "Si_O_Si_bridges": 40, "oxygens_on_one_Si": 15, "O_O_bonds": 0}, "structure_from_the_learned_potentials": {"cell_angstrom": [10.5, 10.5, 29.0], "elements": "O O O O O O Si O O O O Si O Si O O O O O O Si Si O O O Si O O Si Si O O Si O O O Si Si O O O Si O Si O Si O O O O O Si Si Si O O Si Si O Si O Si O Si O O O Si O O O Si O Hf Hf O O Hf O Hf Hf O O Hf O O Hf O O O O O Hf Hf Hf O O O O O O Hf O Hf O O O Hf O Hf O Hf Hf Hf O O Hf O O O O O O Hf O O O O O O O O Hf O O O Hf Hf O O Hf Hf O O Gd O O O Gd Ge O O Ge O O O Gd O Gd O O O Gd O Gd", "tags": "011100101001001010101011100101000010110010110100011001110010010011011101122211221122222221111111222122221222111221111121211112221121122121222111111111111111111111111", "positions_angstrom": [[5.513, 0.102, 5.569], [9.407, 0.711, 9.794], [10.163, 9.149, 14.014], [6.592, 6.31, 9.799], [1.048, 9.253, 6.332], [4.401, 6.578, 8.457], [4.262, 4.038, 9.531], [0.268, 1.223, 5.528], [4.464, 4.631, 10.91], [9.171, 1.807, 7.514], [7.974, 6.078, 5.4], [8.937, 8.653, 14.96], [6.774, 4.021, 6.378], [9.333, 6.546, 8.141], [8.142, 2.163, 11.623], [2.059, 8.61, 8.646], [10.394, 8.487, 10.632], [5.366, 3.629, 8.46], [9.466, 6.316, 9.717], [2.837, 3.448, 9.019], [5.506, 7.462, 9.311], [8.251, 4.642, 6.178], [2.652, 3.777, 16.016], [6.655, 0.413, 9.982], [3.726, 2.87, 13.631], [6.03, 10.327, 8.583], [4.247, 4.987, 6.415], [7.414, 1.269, 14.036], [10.263, 1.562, 8.666], [1.568, 8.549, 10.232], [8.074, 7.434, 7.587], [4.642, 2.486, 6.16], [9.298, 1.867, 5.894], [9.106, 3.44, 5.456], [8.291, 10.129, 11.906], [2.879, 0.58, 6.068], [8.163, 2.506, 13.259], [4.351, 6.502, 13.424], [4.71, 0.629, 8.042], [7.489, 8.835, 5.473], [4.463, 0.55, 12.612], [4.408, 0.924, 6.452], [1.918, 9.773, 11.164], [3.212, 1.533, 12.805], [7.22, 0.104, 7.529], [1.737, 5.982, 11.738], [5.75, 8.758, 8.346], [9.016, 5.047, 7.567], [2.831, 7.26, 6.512], [2.402, 2.085, 11.424], [5.575, 3.453, 16.006], [1.318, 0.357, 6.448], [1.547, 7.996, 7.239], [1.815, 3.153, 10.332], [2.873, 6.049, 12.89], [1.536, 4.525, 11.107], [7.268, 7.373, 6.153], [4.265, 6.544, 6.835], [5.811, 6.264, 12.639], [5.257, 3.793, 6.847], [1.049, 0.831, 7.985], [6.594, 6.858, 11.364], [5.643, 7.14, 6.193], [7.098, 10.354, 5.917], [2.169, 7.083, 10.629], [5.55, 8.107, 10.866], [0.276, 7.023, 7.521], [8.085, 0.742, 10.778], [8.14, 7.182, 11.756], [0.436, 2.713, 9.597], [8.124, 0.929, 5.256], [9.642, 7.1, 11.119], [3.864, 4.847, 18.108], [0.305, 1.926, 23.314], [0.306, 7.181, 23.312], [5.558, 3.079, 23.735], [8.764, 9.628, 16.289], [5.525, 3.536, 18.324], [9.059, 8.33, 23.736], [9.056, 9.766, 22.208], [0.304, 0.787, 19.654], [8.971, 9.991, 20.022], [2.05, 8.328, 23.738], [7.305, 7.182, 23.317], [7.305, 0.676, 21.727], [3.805, 0.676, 21.725], [2.056, 4.515, 22.215], [5.556, 8.33, 23.744], [9.056, 5.888, 23.685], [5.58, 4.763, 20.05], [5.549, 2.07, 19.832], [2.003, 7.338, 19.762], [3.781, 6.152, 19.621], [0.625, 6.567, 16.171], [7.296, 1.016, 19.622], [0.182, 7.579, 17.958], [7.309, 3.403, 21.92], [3.805, 5.928, 21.73], [0.308, 5.919, 21.732], [7.208, 7.676, 18.049], [0.307, 3.393, 21.923], [3.805, 7.178, 23.316], [5.552, 0.638, 23.682], [2.054, 9.763, 22.207], [0.584, 5.144, 17.797], [0.305, 8.643, 21.914], [2.058, 5.886, 23.686], [5.557, 4.519, 22.211], [9.166, 1.967, 19.541], [3.747, 0.95, 19.522], [7.126, 4.949, 17.932], [5.555, 9.767, 22.213], [9.059, 4.517, 22.214], [7.3, 6.194, 19.57], [5.452, 10.046, 20.091], [9.099, 4.822, 19.983], [2.19, 3.595, 17.971], [7.181, 2.252, 17.88], [2.053, 3.075, 23.743], [7.488, 8.531, 14.286], [3.806, 3.401, 21.926], [1.812, 2.057, 19.337], [2.031, 4.77, 19.992], [2.071, 8.744, 18.278], [7.504, 3.932, 13.547], [9.054, 0.636, 23.68], [3.806, 8.65, 21.927], [0.305, 0.669, 21.729], [8.731, 3.963, 15.941], [7.098, 10.165, 18.148], [7.304, 5.929, 21.732], [0.574, 4.99, 14.915], [8.967, 8.845, 18.288], [9.056, 3.078, 23.74], [5.554, 5.888, 23.685], [1.991, 8.122, 16.167], [7.306, 1.932, 23.31], [0.289, 6.182, 19.61], [7.305, 8.65, 21.926], [2.054, 0.634, 23.679], [3.804, 1.928, 23.311], [5.496, 8.728, 18.557], [2.106, 10.052, 20.069], [0.357, 10.04, 18.133], [3.322, 9.61, 14.922], [3.876, 7.582, 18.115], [0.191, 6.408, 12.156], [9.344, 7.154, 15.58], [9.025, 3.615, 18.095], [10.305, 3.465, 15.277], [4.655, 5.463, 14.679], [0.358, 2.712, 16.814], [4.078, 3.77, 15.083], [3.74, 10.065, 18.014], [5.565, 7.299, 19.974], [9.038, 7.324, 19.764], [7.024, 0.752, 16.146], [9.782, 2.467, 13.835], [6.251, 9.916, 13.17], [5.308, 10.29, 15.345], [2.105, 0.645, 13.673], [4.316, 8.07, 13.792], [7.041, 5.07, 15.248], [3.873, 2.32, 17.999], [0.228, 10.391, 12.437]]}, "structure_after_r2SCAN": {"cell_angstrom": [10.5, 10.5, 29.0], "elements": "O O O O O O Si O O O O Si O Si O O O O O O Si Si O O O Si O O Si Si O O Si O O O Si Si O O O Si O Si O Si O O O O O Si Si Si O O Si Si O Si O Si O Si O O O Si O O O Si O Hf Hf O O Hf O Hf Hf O O Hf O O Hf O O O O O Hf Hf Hf O O O O O O Hf O Hf O O O Hf O Hf O Hf Hf Hf O O Hf O O O O O O Hf O O O O O O O O Hf O O O Hf Hf O O Hf Hf O O Gd O O O Gd Ge O O Ge O O O Gd O Gd O O O Gd O Gd", "tags": "011100101001001010101011100101000010110010110100011001110010010011011101122211221122222221111111222122221222111221111121211112221121122121222111111111111111111111111", "positions_angstrom": [[5.513, 0.102, 5.569], [9.45, 0.626, 9.732], [9.916, 8.814, 13.694], [6.559, 6.315, 9.816], [1.048, 9.253, 6.332], [4.401, 6.578, 8.457], [4.264, 4.005, 9.546], [0.268, 1.223, 5.528], [4.453, 4.616, 10.917], [9.171, 1.807, 7.514], [7.974, 6.078, 5.4], [8.539, 8.477, 14.513], [6.774, 4.021, 6.378], [9.333, 6.546, 8.141], [8.061, 2.26, 11.208], [2.059, 8.61, 8.646], [10.35, 8.461, 10.518], [5.366, 3.629, 8.46], [9.457, 6.268, 9.705], [2.837, 3.448, 9.019], [5.494, 7.468, 9.314], [8.251, 4.642, 6.178], [2.317, 3.884, 15.536], [6.611, 0.355, 9.989], [3.589, 2.932, 13.319], [6.03, 10.327, 8.583], [4.247, 4.987, 6.415], [7.082, 1.452, 13.517], [10.263, 1.562, 8.666], [1.526, 8.575, 10.214], [8.074, 7.434, 7.587], [4.642, 2.486, 6.16], [9.298, 1.867, 5.894], [9.106, 3.44, 5.456], [8.284, 10.207, 11.828], [2.879, 0.58, 6.068], [7.999, 2.607, 12.822], [4.25, 6.551, 13.342], [4.71, 0.629, 8.042], [7.489, 8.835, 5.473], [4.132, 0.516, 12.419], [4.408, 0.924, 6.452], [1.809, 9.809, 11.15], [2.966, 1.573, 12.65], [7.22, 0.104, 7.529], [1.694, 6.003, 11.686], [5.75, 8.758, 8.346], [9.016, 5.047, 7.567], [2.831, 7.26, 6.512], [2.155, 2.079, 11.29], [5.338, 3.331, 15.628], [1.318, 0.357, 6.448], [1.547, 7.996, 7.239], [1.708, 3.209, 10.233], [2.797, 5.982, 12.853], [1.477, 4.591, 10.983], [7.268, 7.373, 6.153], [4.265, 6.544, 6.835], [5.734, 6.254, 12.602], [5.257, 3.793, 6.847], [1.049, 0.831, 7.985], [6.585, 6.868, 11.383], [5.643, 7.14, 6.193], [7.098, 10.354, 5.917], [2.174, 7.137, 10.635], [5.556, 8.145, 10.864], [0.276, 7.023, 7.521], [8.087, 0.744, 10.642], [8.136, 7.167, 11.712], [0.336, 2.825, 9.474], [8.124, 0.929, 5.256], [9.624, 7.096, 11.08], [3.552, 4.856, 17.586], [-0.064, 1.914, 22.719], [-0.064, 7.169, 22.717], [5.189, 3.068, 23.14], [8.414, 9.55, 15.755], [5.188, 3.519, 17.834], [8.69, 8.319, 23.142], [8.687, 9.754, 21.613], [-0.029, 0.758, 19.088], [8.629, 9.972, 19.47], [1.681, 8.317, 23.143], [6.936, 7.171, 22.722], [6.936, 0.665, 21.132], [3.435, 0.665, 21.13], [1.686, 4.503, 21.62], [5.186, 8.318, 23.15], [8.686, 5.877, 23.091], [5.259, 4.776, 19.491], [5.154, 2.028, 19.297], [1.634, 7.303, 19.172], [3.444, 6.184, 19.044], [0.233, 6.544, 15.64], [6.946, 1.003, 19.098], [-0.204, 7.57, 17.392], [6.94, 3.391, 21.326], [3.436, 5.916, 21.135], [-0.061, 5.908, 21.138], [6.856, 7.678, 17.469], [-0.062, 3.382, 21.328], [3.436, 7.167, 22.722], [5.183, 0.627, 23.087], [1.685, 9.752, 21.612], [0.21, 5.148, 17.249], [-0.064, 8.632, 21.319], [1.689, 5.875, 23.092], [5.188, 4.508, 21.616], [8.849, 1.921, 19.047], [3.38, 0.917, 18.927], [6.838, 4.961, 17.369], [5.186, 9.756, 21.618], [8.69, 4.506, 21.619], [6.946, 6.203, 18.996], [5.047, 10.014, 19.472], [8.735, 4.852, 19.465], [1.856, 3.6, 17.494], [6.865, 2.306, 17.512], [1.684, 3.064, 23.148], [7.121, 8.376, 13.792], [3.436, 3.39, 21.331], [1.484, 2.023, 18.818], [1.665, 4.75, 19.403], [1.672, 8.706, 17.707], [7.536, 4.116, 13.036], [8.685, 0.624, 23.086], [3.437, 8.639, 21.333], [-0.064, 0.658, 21.134], [8.332, 3.475, 15.453], [6.796, 10.185, 17.616], [6.935, 5.917, 21.138], [0.095, 4.896, 14.49], [8.602, 8.85, 17.742], [8.686, 3.066, 23.145], [5.184, 5.876, 23.09], [1.64, 8.039, 15.682], [6.936, 1.921, 22.715], [-0.086, 6.192, 19.046], [6.935, 8.639, 21.331], [1.685, 0.622, 23.084], [3.435, 1.917, 22.716], [5.174, 8.733, 17.934], [1.758, 10.015, 19.478], [-0.021, 10.016, 17.568], [3.154, 9.714, 14.765], [3.525, 7.624, 17.57], [0.172, 6.433, 12.124], [8.809, 6.939, 15.177], [8.734, 3.585, 17.651], [10.027, 3.298, 14.866], [4.553, 5.517, 14.593], [0.147, 2.634, 16.409], [3.853, 3.825, 14.79], [3.298, 10.088, 17.307], [5.223, 7.305, 19.358], [8.67, 7.327, 19.192], [6.822, 1.013, 15.673], [9.609, 2.302, 13.392], [5.994, 9.964, 12.782], [5.209, 10.325, 14.993], [1.87, 0.778, 13.61], [4.146, 8.12, 13.597], [6.961, 5.166, 14.836], [3.517, 2.342, 17.474], [0.047, 10.405, 12.391]]}, "run_times": ["melt and quench of 2 cells with the learned potential PET-MAD, 64 runs (165 atoms): 3,140 to 6,475 s each on 4 vCPUs (AMD EPYC, Intel Xeon).", "r²SCAN relaxation in VASP, 128 runs (165 atoms): 1,196 to 7,557 s each on 16 vCPUs (AMD EPYC, Intel Xeon).", "HSE06 single point in VASP, 4 runs (165 atoms): 1,632 to 2,377 s each on 16 vCPUs (AMD EPYC)."]}